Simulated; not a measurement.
{"formula": "KTlCdSe2", "space_group": "C2/m", "property": "refractive index and optical absorption", "method": {"name": "r²SCAN+rVV10 by independent particles, moved to HSE06's gap, without excitons, local fields, phonons or spin–orbit coupling", "program": "dft", "known_error": "In our tests on 54 crystals with direct gaps over 1.2 eV, it missed the refractive index measured below the gap by 3% on average, while Abbe numbers were about a quarter too high, and absorption near the edge was often only half the measured."}, "notes": ["If p, d or f levels of Tl form a band edge, spin–orbit coupling mixes them, which can shrink the spread between polarisations.", "The onsets share the error of HSE06's gap. In our tests on 150 semiconductors to which it gave 1 to 4 eV, HSE06 missed the measured gap by 0.3 eV on average, and was up to about 1 eV too narrow in ionic ones.", "Coordinates of k are in the reciprocal axes of the conventional cell.", "The remaining notes are on the crystal's structure and ground state.", "The gap in r²SCAN+rVV10 is typically 20 to 30% too narrow, by our tests."], "caution": "Some of these results are doubtful; see the notes after them.", "structure": {"cell": {"a": 17.18, "b": 4.354, "c": 9.975, "beta": 123.2}, "sites": [["K", "4i", 0.2341, 0, 0.2818], ["Tl", "4i", 0.3977, 0, 0.0815], ["Cd", "4i", 0.0599, 0, 0.4192], ["Se", "4i", 0.1288, 0, 0.7367], ["Se", "4i", 0.392, 0, 0.6718]], "relaxed_in": "r²SCAN+rVV10", "starting_structure": "a calculated one from the Alexandria database"}, "values": {"refractive_index_at_long_wavelengths": 2.43, "electronic_permittivity": 5.91, "refractive_index_at_589_nm": 2.7, "refractive_index_at_589_nm_by_polarisation": {"at 11° from a": 2.61, "along b": 2.66, "at 23° from c": 2.83}, "birefringence_at_long_wavelengths": 0.091, "birefringence_at_589_nm": 0.216, "abbe_number": null, "onset_of_direct_absorption_at_1_per_μm_eV": 2.31, "onset_above_band_gap_eV": 0.36, "onset_of_direct_absorption_at_10_per_μm_eV": 2.94, "direct_absorption_at_589_nm_per_μm": 0, "efficiency_of_an_ideal_solar_cell_0.5_μm_thick_by_direct_absorption_percent": 13.7}, "ground_state": {"method": "r²SCAN+rVV10", "program": "dft", "energy_above_hull_meV_per_atom": 25, "magnetic_order": "none"}, "notes_on_the_results": {"notes": ["Every transition is moved up by 0.32 eV, which makes the least direct gap 2.14 eV, as in HSE06. The band gap in HSE06 is 1.95 eV, and without phonons nothing is absorbed between the two.", "The transition across r²SCAN+rVV10's least direct gap, at the zone-boundary point k = (0, 0, 0.5), is allowed: its Kane energy 2|p|²/m is 1.92 eV, as a mean over polarisations.", "Some polarisation reaches 1 per μm at 2.16 eV, and at 2.79 eV all of them do, a spread of 0.62 eV. The first polarisation lies perpendicular to the ab plane and the last at 3° from a, 89° apart.", "Up to 9 eV, the mean ε₂, smoothed by 0.1 eV, has a peak of 11 at 4.7 eV.", "The mean index rises by 0.2606 from 656 to 486 nm, for an Abbe number of 6.5, which doesn't count, since the crystal absorbs at or near those wavelengths.", "Sunlight (AM1.5G) offers 15.7 mA/cm² above the band gap of 1.95 eV, of which a film 500 nm thick on a mirror, with no reflection at its front, absorbs 9.1 by direct transitions. With only the radiative loss of a perfect absorber with that gap, a film's efficiency would be 13.7%.", "Spin–orbit coupling, which is left out, narrows the least direct gap by 0.09 eV, and may move the onsets by as much. The absorption at 589 nm could then be much stronger.", "The remaining notes are on the crystal's structure and ground state.", "The crystal's strongest bonds, judged by their lengths, formed layers before its relaxation, and now form a three-dimensional network."]}, "run_times": {"this_property": ["HSE06 single point with band energies (10 atoms, 36 k-points, bands at 6 k-points): 25 s on 16 vCPUs (Intel Xeon).", "r²SCAN+rVV10 single point with independent-particle optics (10 atoms, 60 k-points, 15-point k-mesh for the optics, 129 bands, k·p interpolation between the k-points): 70 s on 4 vCPUs (Intel Xeon).", "r²SCAN+rVV10 single point with independent-particle optics (10 atoms, 60 k-points, 1 k-point for the optics, 20 empty bands): 36 s on 4 vCPUs (Intel Xeon).", "Together these used 14 vCPU-minutes."]}}